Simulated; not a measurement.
{"formula": "SrPdIO6", "space_group": "C2", "property": "refractive index and optical absorption", "method": {"name": "r²SCAN by independent particles, moved to HSE06's gap, without excitons, local fields, phonons or spin–orbit coupling", "program": "dft", "known_error": "We have no test on magnets, and in our tests on 54 other crystals with direct gaps over 1.2 eV, it missed the refractive index measured below the gap by 3% on average."}, "notes": ["Spin–orbit coupling, which is left out, may change the gap and this spectrum.", "The onsets share the error of HSE06's gap. In our one test on a magnet of a 4d or 5d metal HSE06's gap was about 2 eV wider than the measured one, and in 44 magnetic insulators of 3d metals it missed by 0.7 eV on average.", "The remaining notes are on the crystal's structure and ground state.", "r²SCAN can choose the wrong magnetic order, or give one to a crystal that really has none."], "caution": "Some of these results are doubtful; see the notes after them.", "values": {"refractive_index_at_long_wavelengths": 2.06, "electronic_permittivity": 4.24, "refractive_index_at_589_nm": 2.19, "refractive_index_at_589_nm_by_polarisation": {"along c": 1.94, "at 26° from b": 2.28, "at 26° from a": 2.33}, "birefringence_at_long_wavelengths": 0.266, "birefringence_at_589_nm": 0.383, "abbe_number": null, "onset_of_direct_absorption_at_1_per_μm_eV": 2.5, "onset_above_band_gap_eV": 0.08, "onset_of_direct_absorption_at_10_per_μm_eV": 2.53, "direct_absorption_at_589_nm_per_μm": 0, "efficiency_of_an_ideal_solar_cell_0.5_μm_thick_by_direct_absorption_percent": 9.7}, "structure": {"cell": {"a": 5.38, "b": 9.026, "c": 5.326, "beta": 91.25}, "sites": [["Sr", "2a", 0, 0, 0], ["Pd", "2b", 0, 0.6708, 0.5], ["I", "2b", 0, 0.3367, 0.5], ["O", "4c", 0.1271, 0.4973, 0.7009], ["O", "4c", 0.1519, 0.2026, 0.7176], ["O", "4c", 0.2026, 0.8296, 0.6898]], "relaxed_in": "r²SCAN", "starting_structure": "a calculated one from the Alexandria database"}, "ground_state": {"method": "r²SCAN", "program": "dft", "energy_above_hull_meV_per_atom": 11, "magnetic_order": "antiferromagnetic"}, "notes_on_the_results": {"notes": ["Every transition is moved up by 1.39 eV, which makes the least direct gap 2.50 eV, as in HSE06. The band gap in HSE06 is 2.41 eV, and without phonons nothing is absorbed between the two.", "The transition across r²SCAN's least direct gap is weak: its Kane energy 2|p|²/m is 0.05 eV, as a mean over polarisations. No transition at that point up to 3.0 eV higher has a mean Kane energy of 1 eV. But absorption is strong just above that gap, so the transition across the least direct gap doesn't describe the edge.", "Some polarisation reaches 1 per μm at 2.50 eV, and at 2.77 eV all of them do, a spread of 0.27 eV. The first polarisation lies at 23° from a and the last nearly perpendicular to the ab plane, 88° apart.", "Up to 9 eV, the mean ε₂, smoothed by 0.1 eV, has peaks of 1.3 at 2.6 eV, 2.4 at 4.0 eV and 4.6 at 5.2 eV.", "The mean index rises by 0.2043 from 656 to 486 nm, for an Abbe number of 5.8, which doesn't count, since the crystal absorbs at or near those wavelengths.", "Sunlight (AM1.5G) offers 7.3 mA/cm² above the band gap of 2.41 eV, of which a film 500 nm thick on a mirror, with no reflection at its front, absorbs 5.0 by direct transitions. With only the radiative loss of a perfect absorber with that gap, a film's efficiency would be 9.7%. That is as uncertain as the absorption near the edge.", "The shift exceeds the gap that it corrects, so the strength of the absorption near the edge is uncertain. Where that absorption is strong, the index is uncertain too, even at long wavelengths. In a magnet one shift for all transitions is crude, and those within an ion's own shell, which colour many such crystals, are missing. If p, d or f levels of I form a band edge, spin–orbit coupling mixes them, which can brighten a weak or forbidden transition, though not one that parity forbids, and can shrink the spread between polarisations.", "The remaining notes are on the crystal's structure and ground state.", "Without a U, the gap in r²SCAN of a compound with moments on an open d shell can be several times too narrow."]}, "run_times": {"this_property": ["HSE06 single point with band energies (18 atoms, 32 k-points, bands at 6 k-points, spin-polarised): 1.8 min on 16 vCPUs (Intel Xeon).", "r²SCAN single point with independent-particle optics (18 atoms, 144 k-points, 36-point k-mesh for the optics, 157 bands, k·p interpolation between the k-points, spin-polarised): 95 s on 16 vCPUs (Intel Xeon).", "r²SCAN single point with independent-particle optics (18 atoms, 144 k-points, 1 k-point for the optics, 44 empty bands, spin-polarised): 76 s on 16 vCPUs (Intel Xeon).", "Together these used 74 vCPU-minutes."]}}